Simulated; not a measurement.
{"formula": "Nb4VB6", "space_group": "Cmmm", "property": "relaxed structure and formation energy", "method": {"name": "r²SCAN", "program": "dft", "known_error": "On alloys and other crystals with few anions or none in our tests, it missed measured formation enthalpies by 0.05 eV per atom and volumes by 1.5% on average. Its competing phases and elements may have used any of our builds. Put on one zero, their energies agreed within 0.13 meV per atom in nine of ten, but about one magnetic run in fifty ended in another state."}, "notes": ["A learned potential took the relaxation's first steps, and DFT finished it. No distortion of lower symmetry was looked for, except any that an order of spins or orbitals brings, so the crystal may be unstable against one.", "The hull is built from a list of measured and predicted phases of these elements, in the same method. Most of those were relaxed by a learned potential and then loosely by DFT, which in a few left the potential's cell as it was.", "In our tests the cohesive energies of 22 transition metals missed by 0.4 eV per atom on average, and a compound carries its elements' errors in proportion.", "The states at the Fermi level are averaged over about 0.1 eV.", "A label such as Nb1 counts that element's sites, in the structure's order.", "The formation energy is relative to bcc Nb, bcc V and α-rhombohedral B.", "Our list of phases has no other structure of this formula, so none was compared."], "caution": "Some of these results are doubtful; see the notes after them.", "structure": {"cell": {"a": 3.122, "b": 22.594, "c": 3.263}, "sites": [["Nb", "4i", 0, 0.388, 0], ["Nb", "4j", 0, 0.1933, 0.5], ["V", "2a", 0, 0, 0], ["B", "4i", 0, 0.2726, 0], ["B", "4j", 0, 0.0783, 0.5], ["B", "4j", 0, 0.4622, 0.5]], "relaxed_in": "r²SCAN", "before_relaxation": {"source": "a calculated one from the Open Quantum Materials Database", "space_group": "Cmmm", "cell": {"a": 3.13, "b": 22.671, "c": 3.273}, "sites": [["Nb", "4i", 0, 0.3881, 0], ["Nb", "4j", 0, 0.1933, 0.5], ["V", "2a", 0, 0, 0], ["B", "4i", 0, 0.2727, 0], ["B", "4j", 0, 0.0782, 0.5], ["B", "4j", 0, 0.4622, 0.5]]}}, "values": {"formation_energy_eV_per_atom": -0.798, "energy_above_hull_meV_per_atom": 56, "cohesive_energy_eV_per_atom": 6.94, "band_gap_eV": 0.0, "states_at_fermi_level_per_eV_per_atom": 0.32, "unenhanced_sommerfeld_coefficient_mJ_per_K2_per_mol_of_atoms": 0.77, "density_g_per_cm3": 7.03, "volume_Å3_per_atom": 10.46, "magnetic_order": "ferromagnetic", "kind_of_order_is_decided_in_this_method": false, "net_moment_μB_per_formula_unit": 0.07, "dimensions_of_bonding": 3, "is_polar": false, "nearest_neighbours_Å": {"B–B": 1.71, "Nb–B": 2.34, "V–B": 2.41}, "neighbours": {"Nb1": "7 B (2 at 2.34, 4 at 2.38 and 1 at 2.61 Å), 8 Nb (4 at 2.91, 2 at 3.12 and 2 at 3.26 Å) and 2 V at 2.97 Å", "Nb2": "7 B (4 at 2.39, 2 at 2.42 and 1 at 2.60 Å) and 10 Nb at 2.91 to 3.26 Å", "V": "12 B at 2.41 Å, 4 Nb at 2.97 Å and 4 V (2 at 3.12 and 2 at 3.26 Å)", "B1": "2 B at 1.87 Å (114° apart) and 7 Nb (4 at 2.39, 2 at 2.42 and 1 at 2.61 Å)", "B2": "2 B at 1.81 Å (119° apart), 5 Nb (4 at 2.38 and 1 at 2.60 Å) and 2 V at 2.41 Å", "B3": "3 B (1 at 1.71 and 2 at 1.81 Å), 2 Nb at 2.34 Å and 4 V at 2.41 Å"}, "lowest_mixture_of_other_formulas": [{"formula": "Nb5B6", "space_group": "Cmmm", "share_of_atoms": 0.5, "formation_energy_eV_per_atom": -0.842, "structure_is_from": "the Materials Project"}, {"formula": "Nb3B4", "space_group": "Immm", "share_of_atoms": 0.318, "formation_energy_eV_per_atom": -0.837, "structure_is_from": "the Materials Project"}, {"formula": "VB", "space_group": "Cmcm", "share_of_atoms": 0.182, "formation_energy_eV_per_atom": -0.917, "structure_is_from": "the Materials Project"}], "energy_above_that_mixture_meV_per_atom": 56}, "notes_on_the_results": {"notes": ["Its moments are too faint for the states to be ranked, so the kind of order isn't decided.", "DFT often gives a metal weak moments that the real one lacks, so this one's may not be real."]}, "run_times": {"relaxation_and_ground_state": ["The learned potential PET-OMat, first guess at the structure, which DFT may not use (11 atoms): 9 s on 4 vCPUs (AMD EPYC).", "r²SCAN single point, 2 runs (11 atoms): 8 s (432 k-points, light settings) and 14 s (100 k-points, spin-polarised) on 4 vCPUs (AMD EPYC).", "r²SCAN single point, 9 runs (spin-polarised): from 6 s (11 atoms, 432 k-points, light settings) to 16 s (22 atoms, 216 k-points, light settings) on 16 vCPUs (AMD EPYC), summing to 1.8 min.", "r²SCAN relaxation, 2 runs (11 atoms, 480 k-points, spin-polarised, 5 steps): 15 to 18 s each on 16 vCPUs (AMD EPYC).", "r²SCAN single point with band energies (11 atoms, 960 k-points, bands at 429 k-points, spin-polarised): 12 s on 16 vCPUs (AMD EPYC).", "Together these used 43 vCPU-minutes."]}}